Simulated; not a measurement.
{"formula": "K2YF5", "space_group": "Pnma", "property": "dielectric response", "method": {"name": "r²SCAN perturbation theory, at 0 K", "program": "dft", "known_error": "In our tests against measurements, in r²SCAN, electronic permittivities of main-group and closed-shell compounds were typically 4% too high (65 crystals), and static ones under 20 were 4% off (85, mostly measured at room temperature)."}, "notes": ["The indices and the reflectance, at normal incidence, hold well below the gap and above the vibrations, and the polarisability is by Clausius and Mossotti's relation. A single permittivity is a mean over directions, and the single index and the reflectance follow from the mean electronic permittivity. The principal indices are listed lowest first, and the birefringence is their spread.", "Tensors have x along a and y in the plane of a and b, and a Born tensor is that of the atom at its site's listed position, with a row for each direction of the field. An element's sites are numbered in the structure's order.", "The listed frequencies are harmonic, at Γ and transverse, with each degenerate set given once. Stability away from Γ wasn't calculated.", "The remaining notes are on the crystal's structure and ground state.", "The gap of a halide in r²SCAN is typically 25 to 35% too narrow, by our tests."], "structure": {"cell": {"a": 10.723, "b": 7.244, "c": 6.563}, "sites": [["K", "8d", 0.1709, 0.0035, 0.0359], ["Y", "4c", 0.003, 0.25, 0.5652], ["F", "4c", 0.0122, 0.25, 0.8978], ["F", "4c", 0.1683, 0.25, 0.3705], ["F", "4c", 0.3063, 0.25, 0.8383], ["F", "8d", 0.0761, 0.5351, 0.649]], "relaxed_in": "r²SCAN", "starting_structure": "a measured one from the Crystallography Open Database"}, "values": {"static_permittivity": 6.38, "electronic_permittivity": 2.11, "ionic_permittivity": 4.28, "refractive_index": 1.45, "principal_refractive_indices": [1.447, 1.448, 1.459], "birefringence": 0.012, "reflectance_below_the_gap": 0.034, "electronic_polarisability_Å3_per_formula_unit": 8.2, "static_permittivity_tensor": [[6.31, 0, 0], [0, 6.76, 0], [0, 0, 6.07]], "electronic_permittivity_tensor": [[2.1, 0, 0], [0, 2.13, 0], [0, 0, 2.09]], "born_charges_e": [{"site": "K", "mean": 1.18, "tensor": [[1.2, 0.01, -0.03], [0, 1.16, -0.06], [0.01, -0.09, 1.17]]}, {"site": "Y", "mean": 3.43, "tensor": [[3.3, 0, -0.19], [0, 3.69, 0], [-0.19, 0, 3.31]]}, {"site": "F1", "mean": -1.14, "tensor": [[-0.96, 0, -0.08], [0, -0.97, 0], [-0.07, 0, -1.5]]}, {"site": "F2", "mean": -1.15, "tensor": [[-1.33, 0, 0.32], [0, -0.99, 0], [0.3, 0, -1.13]]}, {"site": "F3", "mean": -1.16, "tensor": [[-1.52, 0, -0.15], [0, -0.99, 0], [-0.17, 0, -0.98]]}, {"site": "F4", "mean": -1.17, "tensor": [[-0.94, -0.02, -0.16], [-0.01, -1.54, 0.18], [-0.17, 0.17, -1.02]]}], "infrared_active_frequencies_cm-1": [64, 74, 102, 108, 118, 122, 125, 129, 139, 153, 167, 170, 179, 190, 193, 194, 200, 211, 238, 239, 244, 262, 267, 268, 294, 310, 331, 332, 340, 353, 364, 378, 434, 442, 447], "permittivity_that_each_adds": [0.11, 0.09, 0.02, 0.07, 0.34, 0.44, 0.02, 0.11, 0.01, 0.18, 0.0, 0.17, 0.01, 0.33, 0.05, 0.34, 0.15, 0.4, 0.02, 0.04, 0.04, 0.06, 0.25, 0.04, 0.1, 0.04, 0.23, 0.0, 0.27, 0.02, 0.3, 0.07, 0.0, 0.0, 0.0], "other_optical_frequencies_cm-1": [69, 71, 71, 74, 81, 86, 103, 108, 114, 115, 119, 125, 129, 130, 132, 134, 139, 143, 144, 145, 151, 159, 159, 167, 173, 175, 177, 182, 190, 201, 201, 203, 207, 215, 220, 225, 227, 262, 264, 267, 268, 280, 285, 298, 315, 321, 322, 331, 341, 358, 359, 363, 371, 374, 378, 380, 419, 429], "highest_polar_longitudinal_frequency_cm-1": 465}, "ground_state": {"method": "r²SCAN", "program": "dft", "energy_above_hull_meV_per_atom": 0, "magnetic_order": "none"}, "notes_on_the_results": {"notes": ["Of the 4.28 that the ions add to the mean permittivity, 0.44 comes from the vibration at 122 cm⁻¹ (kinetic energy 50% F and 41% K) and 0.40 from that at 211 cm⁻¹ (90% F). The lowest vibration that adds 0.1 or more is at 64 cm⁻¹ (49% Y, 41% F and 10% K), and adds 0.11. The polar vibrations' mean frequency, weighted by what each adds and taken over inverse squares, is 157 cm⁻¹.", "The lowest optical vibration's kinetic energy is 49% Y, 41% F and 10% K, and the highest one's 97% F.", "The structure's symmetry forbids piezoelectricity."]}, "run_times": {"this_property": ["r²SCAN DFPT Γ-point phonons, permittivity and Born charges with their ground state (32 atoms, 24 k-points, further k-points of its own for the field's response): 90 s on 16 vCPUs (AMD EPYC)."]}}